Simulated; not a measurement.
{"fragment": "CH3OH", "formula": "CH4O", "covered_by": "F*, 12 in the cell, or 11.8 a nm²", "face": "Ru(0001)", "about": "Part of a network of reactions for the thermal atomic layer deposition of Ru on itself. The slab was cut from the crystal at rev-vdW-DF2's lattice (a = 2.711, c = 4.276 Å), and is 6.4 Å thick, with its lowest 50% of atoms held. In rev-vdW-DF2's tests of this slab with Cl, CO and an adatom, a finer k-mesh than the energies' moved an energy of adsorption by up to 0.01 eV (0.5%), a wider cell (where the site was the same) by 0.01 eV (0.6%), and more held layers by 0.07 eV (3.3%), where the percentages are of those energies' mean size.", "method": "Plane-wave PAW DFT in our DFT code. rev-vdW-DF2 made the structures and vibrations, from starts that learned potentials proposed, and r²SCAN+rVV10, optB88-vdW and RPBE are single points on those structures. optB88-vdW is close kin to rev-vdW-DF2, so their agreement shows little. RPBE has no dispersion, so it binds large fragments too weakly, to the slab and to each other. A star marks what is adsorbed. Energies are electronic, with no zero-point energy unless they say so. PET-MAD ran with D3 dispersion. The slab is Ru64, with its lowest 32 atoms held, in a cell of 1.02 nm² by 22.5 Å, with a dipole correction. Its k-mesh is 2×2 shifted for structures and 3×3 shifted for energies, which are extrapolated from a Gaussian smearing of 0.2 eV. Each energy had a search for lower electronic states. rev-vdW-DF2's also tested for a magnet, and the other methods have spin only where it found one. In a bond or a structure the slab's atoms are marked (s) and the layer's (l), and z is from the slab's highest atom under the layer alone. Atoms count as bonded within 1.22 times the sum of their covalent radii plus 0.1 Å, and hollows of different stacking aren't told apart. Wavenumbers are with the slab held still, so by the reduced mass the stretch of a bond to one of its atoms is too low, by up to about half where that atom is much the lighter. The layer is held still too, so the stretch of a heavy atom's bond to one of its light atoms can be several times too low. The layer's copies are spectators, and whatever the equation names is added to them. Every structure has that same count, which stay whole on the slab but are arranged anew, and its energy is taken against the layer alone, as its own search arranged it, which needn't be the lowest way. What is added can squeeze the spectators into the rest of a small cell, which can cost more than on a wide face at this coverage. Only a metal atom that is added, bare or in a complex, may bond to spectators, and not if one of its ligands is their like. Any other bond to one counts as another species, and so as another step. Whether such a layer would form, or last at a process's temperature, isn't tested here.", "the_layer_alone_in_rev-vdW-DF2": {"copies_by_their_bonds": {"F to 3 Ru": 8, "F to 1 Ru": 4}}, "known_errors": ["Against 9 binding energies of H, O and small molecules on Ru, Rh and Ir, derived from measurements, the mean absolute error was 0.33 eV (29% of the mean size) in rev-vdW-DF2, 0.49 (43%) in r²SCAN+rVV10, 0.33 (29%) in optB88-vdW and 0.29 (25%) in RPBE. In rev-vdW-DF2, all of them were too strong. RPBE's error is mostly that of NH₃ and two alkanes, which it binds too weakly or not at all. In rev-vdW-DF2, 7 differences between them of over 0.2 eV (0.61 on average) were 25% off, and 100% had the right sign. So rev-vdW-DF2 missed our pass mark (0.2 eV and 25%, with differences under 50% off and 85% right in sign). Trends between faces are barely tested. No measured case had a halogen, a precursor or a large ligand, or was on Mo or a compound.", "That check is of clean faces. Among spectators only two values were checked, water's binding among O on Ru and CO's barrier to burning among O on Rh (with 0.44 of a layer, against the measured 0.5), and the mean absolute error was 0.18 eV (20% of the mean size) in rev-vdW-DF2, 0.33 (37%) in r²SCAN+rVV10, 0.18 (21%) in optB88-vdW and 0.27 (30%) in RPBE. These are too few for a pass.", "A lower arrangement may exist. A fragment that is no step's reactant has seldom had such a start.", "Of 161 random states and tops on covered faces, a search twice as long from another seed found one lower by over 0.1 eV for 29 (18%), by 1.12 eV at most, and only a higher one for 25. It found one for 1 of the 2 that had none.", "In 14 random cases with no spin in the narrower cells, VASP's r²SCAN+rVV10 gave the saddles' heights over their two ends within 0.008 eV of this program's on average (1.0% of their mean size), and 0.04 eV at worst."], "search": "The learned potential PET-MAD relaxed 72 starts, and then 48 changes to the lowest. Another learned potential relaxed the lowest again. DFT relaxed 5 of the proposed structures.", "reaction": "CH3OH(g) → CH3OH*", "its_energy_eV": {"covered": {"rev-vdW-DF2": -1.43, "r²SCAN+rVV10": -1.51, "optB88-vdW": -1.49, "RPBE": -0.54, "range": "0.97 eV, 78% of their mean size (0.08 eV without RPBE)", "signs": "agree"}, "clean": {"rev-vdW-DF2": -0.76, "r²SCAN+rVV10": -0.92, "optB88-vdW": -0.78, "RPBE": -0.12}}, "rise_from_the_clean_face_eV": {"rev-vdW-DF2": -0.67, "r²SCAN+rVV10": -0.59, "optB88-vdW": -0.7, "RPBE": -0.42, "range": "0.28 eV, 47% of their mean size (0.11 eV without RPBE)", "signs": "agree"}, "in_rev-vdW-DF2": {"bonded": "O to 1 Ru", "bonded_on_the_clean_face": "O to 1 Ru", "bonds_to_the_slab_Å": {"O5–Ru(s)": [2.07]}, "own_bonds_Å": {"C1–H2": 1.09, "C1–H3": 1.1, "C1–H4": 1.1, "C1–O5": 1.45, "O5–H6": 1.01}, "bader_charge_e": 0.23, "bader_charges_e": {"C1": 0.44, "H2": 0.08, "H3": 0.06, "H4": 0.06, "O5": -1.06, "H6": 0.65}, "work_function_eV": {"the_layer_alone": 7.5, "with_it": 6.85}, "wavenumbers_cm-1": "76 155 173 183 239 404 632 959 1119 1135 1402 1416 1432 1439 2963 2991 3049 3091", "to_the_nearest_spectators_Å": ["H6–F(l) 1.57", "H2–F(l) 2.47", "O5–F(l) 2.75"], "structure_Å": "C1 0.00 0.00 3.22; H2 -0.88 -0.62 3.04; H3 -0.19 0.67 4.07; H4 0.89 -0.62 3.40; O5 0.22 0.84 2.06; H6 0.77 1.66 2.27; Ru(s) 0.14 0.66 0.00; F(l) 1.54 2.97 1.92; F(l) -2.69 0.60 1.87; F(l) -1.34 3.10 1.87"}, "run_times": ["a search for a fragment's layers with the learned potential PET-MAD (88 atoms): 1,569 s on 16 vCPUs (AMD EPYC).", "anneals by molecular dynamics, and relaxations with a learned potential, and not DFT (76 atoms): 120 s on one shared H100.", "relaxations with a learned potential, and not DFT, 2 runs (76 to 82 atoms): 2 s each on one shared H100.", "rev-vdW-DF2 relaxation of a slab in our DFT code, 9 runs (76 to 82 atoms): 44 to 458 s each on 16 vCPUs (AMD EPYC, Intel Xeon).", "rev-vdW-DF2 single point on a slab in our DFT code, with a search for lower electronic states, 3 runs (76 to 82 atoms): 32 to 704 s each on 16 vCPUs (AMD EPYC, Intel Xeon).", "a search for a fragment's poses with the learned potential PET-MAD (70 atoms): 134 s on 16 vCPUs (AMD EPYC).", "a search for a fragment's poses among spectators with the learned potential PET-MAD (82 atoms): 392 s on 16 vCPUs (Intel Xeon).", "r²SCAN+rVV10 single point on a slab in our DFT code, with a search for lower electronic states, 2 runs (76 to 82 atoms): 122 to 216 s each on 16 vCPUs (AMD EPYC, Intel Xeon).", "optB88-vdW single point on a slab in our DFT code, with a search for lower electronic states, 2 runs (76 to 82 atoms): 39 to 130 s each on 16 vCPUs (AMD EPYC, Intel Xeon).", "RPBE single point on a slab in our DFT code, with a search for lower electronic states, 2 runs (76 to 82 atoms): 35 to 44 s each on 16 vCPUs (AMD EPYC).", "rev-vdW-DF2 force constants of an adsorbate by finite differences in our DFT code (82 atoms): 715 s on 16 vCPUs (Intel Xeon)."]}